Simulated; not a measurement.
{"formula": "La3Zn2Al7", "space_group": "R-3m", "property": "electric field gradients and quadrupole couplings", "method": {"name": "r²SCAN", "program": "dft", "known_error": "In our tests on 74 crystals, 83 quadrupole couplings of various elements lay typically 10% from the measured ones, and within 25% four times in five, though small ones can be far off."}, "notes": ["The gradients are for atoms at rest. Vzz is the tensor's principal value of largest size. A coupling is the size of eQVzz/h, for the isotope's tabulated quadrupole moment Q (Stone, IAEA, INDC(NDS)-0833, 2021). A site's number counts its element's sites in the structure's order."], "caution": "Some of these results are doubtful; see the notes after them.", "values": {"sites": {"La1": {"Vzz_1e21_V_per_m2": 3.37, "asymmetry": 0.0, "isotope": "139La", "quadrupole_coupling_size_MHz": 16.8, "highest_NQR_line_MHz": 3.6}, "La2": {"Vzz_1e21_V_per_m2": -2.93, "asymmetry": 0.0, "isotope": "139La", "quadrupole_coupling_size_MHz": 14.6, "highest_NQR_line_MHz": 3.13}, "Zn": {"Vzz_1e21_V_per_m2": -2.69, "asymmetry": 0.0, "isotope": "67Zn", "quadrupole_coupling_size_MHz": 7.94, "highest_NQR_line_MHz": 2.38}, "Al1": {"Vzz_1e21_V_per_m2": 1.62, "asymmetry": 0.0, "Vzz_axis": "along c", "isotope": "27Al", "quadrupole_coupling_size_MHz": 5.73, "highest_NQR_line_MHz": 1.72}, "Al2": {"Vzz_1e21_V_per_m2": 1.09, "asymmetry": 0.9, "Vzz_axis": "at 72° to its shortest bond (to Zn)", "isotope": "27Al", "quadrupole_coupling_size_MHz": 3.87, "highest_NQR_line_MHz": 1.04}}}, "structure": {"cell": {"a": 5.69, "c": 26.498}, "sites": [["La", "3a", 0, 0, 0], ["La", "6c", 0, 0, 0.1413], ["Zn", "6c", 0, 0, 0.3352], ["Al", "3b", 0, 0, 0.5], ["Al", "18h", 0.1638, 0.8362, 0.2538]], "relaxed_in": "r²SCAN", "starting_structure": "a calculated one from the Alexandria database"}, "ground_state": {"method": "r²SCAN", "program": "dft", "energy_above_hull_meV_per_atom": 29, "magnetic_order": "none"}, "notes_on_the_results": {"notes": ["By Löwdin's projections, Al1's p orbital along the axis of Vzz holds 0.63 electrons, and the two across it 0.78 each on average; Al2's p orbital along the axis of Vzz holds 0.72 electrons, and the two across it 0.84 each on average. These counts move charge from anions to cations, so they compare only between sites with like neighbours, and to about 0.03 electron. In our tests an imbalance of under 0.2 electron followed the gradient poorly.", "At La1, La2 and Zn, a coarser mesh of k-points may change the gradient by up to a quarter, or by 0.04 × 10²¹ V/m² where it is small.", "Where the asymmetry is near 1, Vzz's sign and axis say little."]}, "run_times": {"this_property": ["r²SCAN single point with electric field gradients (12 atoms, 864 k-points): 11 s on 16 vCPUs (AMD EPYC).", "r²SCAN single point with electric field gradients (12 atoms, 392 k-points): 17 s on 4 vCPUs (AMD EPYC).", "r²SCAN single point (12 atoms, 392 k-points): 24 s on 4 vCPUs (AMD EPYC).", "Together these used 5.7 vCPU-minutes."]}}